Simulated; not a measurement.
{"formula": "NbVNi14", "space_group": "P4/mmm", "property": "magnetocrystalline anisotropy and orbital moments", "method": {"name": "r²SCAN with spin–orbit coupling, in the projected form, by second variation, summed by tetrahedra, without the spins' canting", "program": "dft", "known_error": "On 20 ferromagnetic metals in our tests, given their measured structures and orders, it had the measured easy direction for 16 and the anisotropy constant within a factor of two for 10, but another order can reverse its sign. r²SCAN has no unique form for spins that can tilt. On 60 random magnets with small cells, in the DFT code but with smearing, older PAW data and coarser k-meshes, the spin–orbit part in its multicollinear form, which we trust less, differed from the projected form's by a median of 21%, and had the other sign for 6."}, "notes": ["The anisotropy field is 2K/M, the magnetic hardness is √(K/μ₀M²), and the bound on the energy product is for a coercivity as large as that field.", "The anisotropy is for 0 K, and includes the dipolar energy. We haven't tested the orbital moments against measurements.", "The remaining notes are on the crystal's structure and ground state.", "r²SCAN can give a metal moments that are too large, or that the real one lacks, and can choose the wrong order."], "values": {"anisotropy_constant_MJ_per_m3": 0.15, "anisotropy_energy_meV_per_magnetic_atom": 0.033, "easy_axis": "c", "direction_is_clear_of_the_k_point_error": true, "anisotropy_field_T": 1.2, "magnetic_hardness_parameter": 1.37, "bound_on_the_energy_product_kJ_per_m3": 20, "spin_magnetisation_T": 0.32, "orbital_moments_μB": {"spins along c": {"Nb": -0.004, "V": -0.01, "Ni1": 0.078, "Ni2": 0.081, "Ni3": 0.039, "Ni5": 0.022}, "spins along b": {"Nb": -0.002, "V": -0.002, "Ni1": 0.086, "Ni2": 0.073, "Ni3": 0.048, "Ni5": 0.017}}}, "structure": {"cell": {"a": 5.014, "c": 7.008}, "sites": [["Nb", "1a", 0, 0, 0], ["V", "1c", 0.5, 0.5, 0], ["Ni", "1b", 0, 0, 0.5], ["Ni", "1d", 0.5, 0.5, 0.5], ["Ni", "2e", 0, 0.5, 0.5], ["Ni", "2f", 0, 0.5, 0], ["Ni", "8r", 0.2538, 0.2538, 0.2544]], "relaxed_in": "r²SCAN", "starting_structure": "a calculated one from the Alexandria database"}, "ground_state": {"method": "r²SCAN", "program": "dft", "energy_above_hull_meV_per_atom": 34, "magnetic_order": "ferrimagnetic"}, "notes_on_the_results": {"notes": ["In the calculated order, spins are parallel out to 2.51 Å, and opposed in all of the Ni2–V pairs at 3.50 Å and in none of the Ni1–Ni2 pairs at 3.55 Å. That leaves out the Ni atoms with smaller moments. An element's sites are numbered as they come in the structure. The real crystal's pattern can be another.", "Spin–orbit coupling is added to the collinear state by second variation. In r²SCAN the spin moments within atomic spheres are Nb −0.08; V −0.46; Ni1 0.93; Ni2 0.93; Ni3 0.75 and 0.67; Ni5 0.33 μB. The magnetic atoms are taken to be those of V, Ni1, Ni2 and Ni3.", "The easiest direction is c. Spins along b cost 0.0330 meV per magnetic atom more, and along a, the hardest, 0.0339. The barrier between the first two is K = 0.150 MJ/m³, to within about 0.035 from the k-points and how they are summed. The order has less symmetry than the crystal, and these directions are for one of its domains.", "In meV per magnetic atom, the energy along b less that along c is made of +0.0253 from spin–orbit coupling in second variation with smearing, +0.0154 from removing the smearing and −0.0077 from the dipolar fields between the atoms (without a sample's shape). Half the change in each element's spin–orbit energy is Nb −0.0032, V +0.0021, Ni +0.0255. That splits what two elements cause together equally between them, and would add up to the first part if second order were exact. The shares leave out what removing the smearing adds, so they are at best a rough guide to which element causes the anisotropy.", "Orbital moments are means over a site's atoms, projected on orthogonalised (Löwdin) atomic orbitals, in second variation, and positive where parallel to the atom's spin.", "The dipolar part is summed over the spin density of the run without spin–orbit coupling. It leaves out each atom's field on itself, taking an atom to be all the points that lie nearest to it.", "In its projected form, r²SCAN sees the spin density only along the direction that is being tested, so a tilt of the spins away from that direction has no exchange field. Symmetry lets the spins cant when they lie along some of these directions. The projected form leaves out the energy of that canting, which can exceed the whole anisotropy, and reverse its sign.", "The finest k-mesh has 1,728 points. The directions' energies are summed on it by tetrahedra, which have no smearing but converge more slowly with the k-mesh. The density, the spin and orbital moments and the elements' shares have a Gaussian smearing of 0.1 eV. The PAW data and the cutoff, of 528 eV, are the defaults of the DFT code."]}, "run_times": {"this_property": ["r²SCAN single point (16 atoms, 216 k-points, spin-polarised): 42 s on 8 vCPUs (Intel Xeon).", "NumPy and SciPy, dipolar sum over the spin density: 7 s on 8 vCPUs (Intel Xeon).", "r²SCAN single point with force-theorem magnetic anisotropy, continued from the converged state (16 atoms, 216 k-points, 1,728-point k-mesh for the non-self-consistent bands, spin-polarised): 4.8 min on 8 vCPUs (Intel Xeon).", "Together these used 45 vCPU-minutes."]}}